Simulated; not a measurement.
{"material": "amorphous SiO₂/largely crystalline HfO₂ with an oxide layer of 50% Be and 50% Cs", "family": "dipole layers between amorphous silica and largely crystalline hafnia", "design": {"dopant": "Cs", "codopant": "Be", "share": 50}, "added_cations_1e14_per_cm2": {"Be": 3.63, "Cs": 3.63}, "method": "Learned potentials made this structure. NEP89 quenched the two films, and PET-MAD relaxed them, and then, with every mass set to 25 u, melted the middle of the stack at 5000 K, held it at 3200 K for 4.5 ps, cooled it to 1400 K in 9 ps and then to 100 K, and relaxed it. r²SCAN at 500 eV (PAW, Γ point, dipole correction) then relaxed it for up to 12 steps, towards 0.12 eV/Å. Atoms tagged 0 stayed where the potentials put them, and those tagged 2 moved as one body. The undoped stacks' and crystalline oxides' values were calculated beforehand in the DFT code, with the same PAW files. A threshold shift is the vacuum step of a blank, which is the same stack with a layer of HfO₂, less this stack's.", "check_against_measurements": "This method missed its check: for six elements, differences between mean shifts were 0.32 V off, where 0.25 was allowed and predicting no change gives 0.44. That supports a large change's direction, and not its size. The other quantities are unchecked. No measured shift was compared for Be. No measured shift was compared for Cs.", "limits": "There is no silicon channel, gate metal or fixed charge, and the layer was put at the interface by hand. The potentials have no explicit long-range electrostatics. PET-MAD's energies favour large dipoles more than r²SCAN's do, so it probably exaggerates differences between layers. The slab's free faces can set its gap. The melt's height is fixed by an assumed volume for each oxide, which the added thickness mostly repeats.", "note": "This is one small glass. Its step scatters from glass to glass by 0.6 to 1.2 V, depending on the layer, so only the mean of many is a prediction. A state's shares are as the DFT code divides it among the atoms, and another division would give other shares.", "zero_of_the_shifts": "The blank only adds HfO₂ to HfO₂, which should shift nothing, yet its vacuum step lies 0.26 ± 0.05 V from that of the stack with no layer, for an unknown cause. So the zero of these shifts is unsure by about that much, and those from the blank were mostly more negative than the measured ones.", "threshold_shift_of_all_cells_V": {"mean": -1.373, "standard_error": 0.101, "cells": 124, "mean_from_the_stack_with_no_layer": -1.105}, "r2SCAN": {"vacuum_step_hafnia_less_silica_eV": 2.298, "slab_gap_eV": 1.126, "highest_filled_state_shares": {"Si": 0.0, "O": 0.93, "Hf": 0.06, "Be": 0.0, "Cs": 0.01}, "lowest_empty_state_shares": {"Si": 0.27, "O": 0.71, "Hf": 0.0, "Be": 0.0, "Cs": 0.01}, "threshold_shift_V": -3.691, "largest_force_left_eV_per_angstrom": 0.118, "dopants": {"Be": {"effective_coordination_number": 3.23, "oxygen_bond_angstrom": 1.592, "share_of_its_oxygens_on_Si": 0.0, "share_of_its_oxygens_on_Hf": 0.78}, "Cs": {"effective_coordination_number": 4.84, "oxygen_bond_angstrom": 3.016, "share_of_its_oxygens_on_Si": 0.12, "share_of_its_oxygens_on_Hf": 0.76}}, "Si_O_Si_bridges": 48, "oxygens_on_one_Si": 0, "O_O_bonds": 0}, "structure_from_the_learned_potentials": {"cell_angstrom": [10.5, 10.5, 29.0], "elements": "Si O O O O O O O O O Si Si O Si O O O O O Si O O Si Si Si O O Si O O O O O Si Si Si Si O O O Si O Si O O Si O Si O O O O O O O Si Si O O Si O Si Si O O Si O O O O O Si Hf Hf O Hf Hf O O O Hf O Hf O O O O O O O O O O O Hf Hf O O O O O O O O O O O Hf O O O Hf O Hf Hf O Hf O O Hf O Hf Hf O O Hf O O Hf O O Hf Hf O Hf O O O Hf O Hf O O Hf Be O Be Cs O Be O O Cs O Be Cs Cs O", "tags": "01001000000011111010000110011010001111010101011010101011001001100001111011121212221222222221112211222112122112121211121212221112211121211112122111111111111111", "positions_angstrom": [[1.001, 0.464, 6.195], [0.783, 9.285, 9.941], [0.733, 9.462, 5.568], [10.414, 1.648, 5.853], [2.735, 8.996, 11.827], [9.079, 9.995, 8.532], [3.467, 5.588, 7.407], [7.79, 6.24, 5.207], [2.524, 7.428, 5.582], [0.857, 7.606, 7.52], [3.625, 1.691, 6.658], [9.263, 5.832, 5.789], [9.146, 1.876, 12.247], [4.211, 9.553, 11.533], [6.305, 1.985, 12.295], [7.646, 4.077, 12.15], [7.309, 6.641, 11.594], [1.061, 4.887, 7.756], [10.363, 1.218, 9.975], [0.24, 6.236, 8.149], [2.949, 3.075, 7.145], [9.174, 3.035, 7.886], [0.988, 7.881, 5.917], [8.162, 5.306, 11.233], [2.349, 3.727, 11.188], [4.939, 6.402, 5.258], [7.831, 2.153, 5.829], [0.076, 1.445, 11.544], [0.31, 6.381, 9.744], [4.55, 7.909, 7.339], [4.905, 1.848, 10.061], [6.599, 3.22, 7.886], [0.977, 0.293, 7.801], [2.572, 4.368, 8.019], [7.726, 2.518, 11.71], [0.051, 10.417, 9.031], [0.526, 6.2, 11.323], [7.434, 9.005, 10.392], [10.41, 6.859, 5.197], [5.361, 8.475, 11.964], [3.802, 6.824, 6.374], [7.769, 2.344, 10.107], [9.294, 2.764, 6.263], [8.082, 4.826, 9.675], [5.089, 1.95, 5.991], [6.429, 7.826, 10.914], [2.671, 3.939, 9.61], [7.906, 3.385, 8.864], [4.238, 0.52, 12.256], [3.947, 0.714, 7.892], [6.623, 1.302, 16.474], [9.305, 6.053, 7.414], [0.583, 0.018, 12.203], [6.349, 5.993, 7.369], [1.767, 5.187, 11.695], [4.792, 1.938, 11.667], [7.565, 9.588, 8.862], [6.233, 4.165, 5.432], [0.601, 7.679, 12.003], [6.339, 5.727, 5.762], [6.504, 0.295, 8.637], [4.973, 0.549, 9.087], [1.156, 9.129, 11.504], [2.498, 0.951, 5.747], [7.126, 8.416, 7.844], [6.422, 2.822, 6.299], [9.533, 4.225, 5.537], [9.65, 5.531, 11.84], [5.662, 7.157, 9.662], [3.727, 3.172, 11.945], [4.447, 9.779, 9.951], [5.906, 7.376, 8.074], [3.736, 0.308, 18.307], [5.222, 8.079, 19.732], [9.6, 9.338, 17.839], [8.826, 7.039, 23.374], [1.987, 8.284, 19.709], [1.822, 8.293, 21.79], [3.552, 3.956, 20.163], [1.826, 0.319, 21.985], [3.575, 9.705, 22.274], [5.325, 8.293, 21.792], [5.021, 8.009, 16.211], [0.078, 5.889, 23.798], [3.575, 3.082, 23.745], [8.825, 5.567, 21.988], [0.075, 8.329, 23.747], [5.324, 3.043, 21.789], [7.071, 3.081, 23.744], [7.075, 8.332, 23.749], [3.576, 0.642, 23.798], [3.631, 9.626, 20.162], [5.677, 3.661, 17.685], [0.232, 8.859, 15.441], [3.576, 4.454, 22.274], [0.075, 9.704, 22.276], [0.326, 6.02, 16.24], [6.241, 6.451, 16.388], [0.076, 3.081, 23.743], [7.074, 0.642, 23.803], [1.826, 3.044, 21.789], [7.13, 9.078, 19.999], [10.425, 4.473, 20.149], [3.576, 5.892, 23.801], [2.054, 9.388, 17.94], [8.824, 8.294, 21.792], [5.327, 0.318, 21.984], [8.942, 8.383, 19.436], [1.859, 4.715, 18.285], [5.324, 5.568, 21.985], [3.121, 7.569, 15.839], [7.075, 9.704, 22.278], [0.009, 1.774, 20.198], [1.827, 7.039, 23.372], [5.297, 3.215, 19.662], [2.186, 1.394, 18.882], [6.981, 5.397, 17.973], [8.824, 0.317, 21.989], [0.192, 0.744, 16.507], [5.326, 1.789, 23.372], [7.14, 3.978, 20.06], [8.825, 1.79, 23.374], [5.325, 7.039, 23.374], [7.074, 5.892, 23.798], [8.584, 1.244, 18.437], [1.256, 7.776, 16.634], [0.128, 2.974, 18.087], [0.076, 0.642, 23.799], [1.826, 1.791, 23.372], [6.01, 6.354, 19.333], [0.691, 7.178, 18.636], [0.204, 0.604, 18.46], [7.074, 4.455, 22.273], [3.484, 7.077, 19.659], [0.076, 4.455, 22.273], [8.297, 10.299, 15.892], [4.078, 1.469, 16.749], [8.596, 4.217, 17.812], [10.454, 5.261, 18.072], [1.828, 5.569, 21.982], [9.002, 2.922, 19.518], [3.571, 8.332, 23.744], [8.824, 3.043, 21.79], [1.615, 3.22, 19.593], [9.816, 9.937, 16.242], [4.968, 9.024, 17.889], [6.786, 10.461, 15.635], [2.394, 0.311, 14.764], [5.826, 9.371, 15.104], [5.47, 2.094, 17.096], [1.208, 2.622, 11.646], [0.136, 9.447, 20.151], [8.504, 7.421, 14.571], [5.239, 1.363, 19.133], [7.938, 0.8, 17.123], [3.218, 4.332, 15.904], [9.373, 2.936, 15.336], [8.63, 6.633, 18.531]]}, "structure_after_r2SCAN": {"cell_angstrom": [10.5, 10.5, 29.0], "elements": "Si O O O O O O O O O Si Si O Si O O O O O Si O O Si Si Si O O Si O O O O O Si Si Si Si O O O Si O Si O O Si O Si O O O O O O O Si Si O O Si O Si Si O O Si O O O O O Si Hf Hf O Hf Hf O O O Hf O Hf O O O O O O O O O O O Hf Hf O O O O O O O O O O O Hf O O O Hf O Hf Hf O Hf O O Hf O Hf Hf O O Hf O O Hf O O Hf Hf O Hf O O O Hf O Hf O O Hf Be O Be Cs O Be O O Cs O Be Cs Cs O", "tags": "01001000000011111010000110011010001111010101011010101011001001100001111011121212221222222221112211222112122112121211121212221112211121211112122111111111111111", "positions_angstrom": [[1.001, 0.464, 6.195], [0.781, 9.288, 9.946], [0.733, 9.462, 5.568], [10.414, 1.648, 5.853], [2.737, 8.951, 11.78], [9.079, 9.995, 8.532], [3.467, 5.588, 7.407], [7.79, 6.24, 5.207], [2.524, 7.428, 5.582], [0.857, 7.606, 7.52], [3.625, 1.691, 6.658], [9.263, 5.832, 5.789], [9.142, 1.873, 12.236], [4.202, 9.549, 11.545], [6.298, 1.958, 12.259], [7.609, 4.073, 12.121], [7.323, 6.643, 11.574], [1.061, 4.887, 7.756], [10.381, 1.228, 9.981], [0.24, 6.236, 8.149], [2.949, 3.075, 7.145], [9.174, 3.035, 7.886], [0.988, 7.881, 5.917], [8.159, 5.298, 11.237], [2.35, 3.747, 11.19], [4.939, 6.402, 5.258], [7.831, 2.153, 5.829], [0.083, 1.459, 11.564], [0.31, 6.402, 9.731], [4.55, 7.909, 7.339], [4.883, 1.85, 10.052], [6.599, 3.22, 7.886], [0.977, 0.293, 7.801], [2.572, 4.368, 8.019], [7.723, 2.512, 11.713], [0.052, 10.423, 9.053], [0.521, 6.209, 11.325], [7.434, 9.007, 10.384], [10.41, 6.859, 5.197], [5.364, 8.48, 11.967], [3.802, 6.824, 6.374], [7.777, 2.343, 10.096], [9.294, 2.764, 6.263], [8.075, 4.828, 9.657], [5.089, 1.95, 5.991], [6.435, 7.828, 10.928], [2.677, 3.948, 9.596], [7.906, 3.385, 8.864], [4.196, 0.525, 12.234], [3.947, 0.714, 7.892], [6.599, 1.8, 16.804], [9.305, 6.053, 7.414], [0.611, 0.034, 12.199], [6.349, 5.993, 7.369], [1.788, 5.222, 11.663], [4.777, 1.939, 11.669], [7.565, 9.588, 8.862], [6.233, 4.165, 5.432], [0.571, 7.688, 11.999], [6.339, 5.727, 5.762], [6.504, 0.295, 8.637], [4.97, 0.545, 9.104], [1.156, 9.133, 11.521], [2.498, 0.951, 5.747], [7.126, 8.416, 7.844], [6.422, 2.822, 6.299], [9.533, 4.225, 5.537], [9.664, 5.487, 11.796], [5.67, 7.165, 9.656], [3.73, 3.19, 11.917], [4.459, 9.771, 9.954], [5.906, 7.376, 8.074], [3.706, 0.81, 18.608], [5.232, 8.612, 20.062], [9.653, 9.818, 18.117], [8.834, 7.562, 23.697], [1.986, 8.814, 20.042], [1.83, 8.817, 22.113], [3.562, 4.449, 20.468], [1.833, 0.842, 22.307], [3.583, 10.229, 22.596], [5.333, 8.817, 22.115], [4.969, 8.525, 16.55], [0.086, 6.413, 24.12], [3.583, 3.606, 24.068], [8.833, 6.09, 22.311], [0.083, 8.852, 24.069], [5.331, 3.566, 22.111], [7.079, 3.605, 24.067], [7.082, 8.855, 24.072], [3.584, 1.166, 24.121], [3.63, 10.162, 20.467], [5.667, 4.179, 18.021], [0.189, 9.371, 15.688], [3.583, 4.978, 22.596], [0.083, 10.227, 22.599], [0.317, 6.57, 16.567], [6.163, 6.956, 16.759], [0.084, 3.604, 24.066], [7.082, 1.165, 24.126], [1.833, 3.567, 22.111], [7.143, 9.614, 20.288], [10.426, 4.988, 20.461], [3.584, 6.415, 24.124], [2.033, 9.92, 18.247], [8.832, 8.817, 22.115], [5.335, 0.841, 22.307], [8.948, 8.916, 19.76], [1.863, 5.225, 18.607], [5.332, 6.092, 22.308], [3.057, 8.157, 16.164], [7.082, 10.228, 22.601], [0.017, 2.289, 20.509], [1.834, 7.562, 23.695], [5.304, 3.712, 19.999], [2.187, 1.918, 19.192], [6.972, 5.919, 18.353], [8.832, 0.841, 22.312], [0.209, 1.251, 16.784], [5.334, 2.312, 23.695], [7.145, 4.5, 20.357], [8.833, 2.313, 23.696], [5.332, 7.562, 23.697], [7.081, 6.416, 24.121], [8.593, 1.755, 18.731], [1.182, 8.346, 16.972], [0.134, 3.472, 18.404], [0.084, 1.165, 24.122], [1.834, 2.314, 23.694], [6.014, 6.88, 19.71], [0.682, 7.697, 18.979], [0.218, 1.135, 18.766], [7.082, 4.978, 22.596], [3.487, 7.625, 19.922], [0.084, 4.978, 22.596], [8.279, 10.791, 16.215], [4.044, 1.952, 17.03], [8.608, 4.754, 18.145], [10.471, 5.782, 18.417], [1.836, 6.092, 22.305], [9.007, 3.437, 19.849], [3.579, 8.856, 24.066], [8.832, 3.567, 22.113], [1.63, 3.73, 19.935], [9.808, 10.447, 16.546], [4.97, 9.549, 18.201], [6.759, 10.954, 15.976], [2.369, 0.811, 15.018], [5.808, 9.857, 15.418], [5.445, 2.552, 17.511], [1.198, 2.656, 11.629], [0.136, 9.996, 20.457], [8.448, 7.88, 14.986], [5.238, 1.893, 19.344], [7.903, 1.284, 17.456], [3.297, 4.911, 16.349], [9.354, 3.406, 15.726], [8.599, 7.186, 18.836]]}, "run_times": ["melt and quench of 2 cells with the learned potential PET-MAD, 64 runs (158 atoms): 2,095 to 4,221 s each on 4 vCPUs (AMD EPYC, Intel Xeon).", "r²SCAN relaxation, 125 runs (158 atoms): 93 to 1,151 s each on 16 vCPUs (AMD EPYC, Intel Xeon).", "HSE06 single point, 4 runs (158 atoms): 336 to 896 s each on 16 vCPUs (AMD EPYC, Intel Xeon)."]}